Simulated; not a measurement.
{"formula": "ZnTe", "space_group": "F-43m", "property": "core-level binding energy in X-ray photoemission", "of": {"line": "Zn 2p3/2"}, "method": {"name": "HSE06 without the valence electrons' spin–orbit coupling, with a core electron taken out of one atom in a supercell of 32 atoms, and the valence electrons relaxed (ΔSCF)", "program": "dft", "known_error": "In our tests without moments, this calculation in HSE06 put 15 measured lines of elements past Ti too low by 0.4 to 2.8 eV, so only differences between one element's crystals should be set against measurements."}, "notes": ["The hole leaves the supercell charged. The DFT code adds 0.28 eV for its periodic images, with the electrons' permittivity of 7.8 that it gives in r²SCAN.", "Counted from the valence band's top, an energy tells as much of that top as of the atom's charge, and a spectrum that is counted from the Fermi level would lie higher.", "If the valence band's top is mainly of the p states of Te, spin–orbit coupling would raise it, and the energy with it, by tenths of an eV.", "The energies are the calculation's own, with no measured line to set their scale. In the supercell, the DFT code's search for a lower state of the electrons was off. Satellites, vibrations and surfaces are left out.", "The remaining notes are on the crystal's structure and ground state.", "The gap in r²SCAN+rVV10 is typically 20 to 30% too narrow, by our tests.", "With spin–orbit coupling a gap in r²SCAN+rVV10 is usually too narrow, so it needn't be nearer the real one than the gap without."], "values": {"binding_energy_from_the_valence_band_top_eV": 1018.72, "counted_from": "the valence band's top"}, "structure": {"cell": {"a": 6.082}, "sites": [["Zn", "4a", 0, 0, 0], ["Te", "4c", 0.25, 0.25, 0.25]], "relaxed_in": "r²SCAN+rVV10", "starting_structure": "a measured one from the Crystallography Open Database"}, "ground_state": {"method": "r²SCAN+rVV10", "program": "dft", "energy_above_hull_meV_per_atom": 0, "magnetic_order": "none"}, "notes_on_the_results": {"notes": ["The same calculation in plain r²SCAN gives 1024.27 eV. Part of that difference is the core's own, and alike in all of the element's crystals."]}, "run_times": {"this_property": ["HSE06 single point (2 atoms, 128 k-points): 5 s on 16 vCPUs (AMD EPYC).", "r²SCAN DFPT permittivity and Born charges with their ground state (2 atoms, 7×7×7 k-mesh, 7×7×7 k-mesh for the density and further k-points of its own for the field's response): 8 s on 4 vCPUs (AMD EPYC).", "pydefect, image-charge correction: 1 s on 4 vCPUs (AMD EPYC).", "HSE06 ΔSCF core-level binding energy from a ground state and a spin-polarised core-hole run (32 atoms, 2×2×2 k-mesh): 6.2 min on 16 vCPUs (AMD EPYC).", "r²SCAN+rVV10 single point (2 atoms, 128 k-points): 5 s on 4 vCPUs (AMD EPYC).", "r²SCAN single point (2 atoms, 128 k-points): 3 s on 4 vCPUs (AMD EPYC).", "r²SCAN ΔSCF core-level binding energy from a ground state and a spin-polarised core-hole run (32 atoms, 2×2×2 k-mesh): 24 s on 16 vCPUs (AMD EPYC).", "Together these used 1.8 vCPU-hours."]}}